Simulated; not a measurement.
{"material": "amorphous SiO₂/largely crystalline HfO₂ with an oxide layer of 75% Nb and 25% Th", "family": "dipole layers between amorphous silica and largely crystalline hafnia", "design": {"dopant": "Nb", "codopant": "Th", "share": 25}, "added_cations_1e14_per_cm2": {"Nb": 5.44, "Th": 1.81}, "method": "Learned potentials made this structure. NEP89 quenched the two films, and PET-MAD relaxed them, and then, with every mass set to 25 u, melted the middle of the stack at 5000 K, held it at 3200 K for 4.5 ps, cooled it to 1400 K in 9 ps and then to 100 K, and relaxed it. r²SCAN at 500 eV (PAW, Γ point, dipole correction) then relaxed it for up to 12 steps, towards 0.12 eV/Å. Atoms tagged 0 stayed where the potentials put them, and those tagged 2 moved as one body. The undoped stacks' and crystalline oxides' values were calculated beforehand in the DFT code, with the same PAW files. A threshold shift is the vacuum step of a blank, which is the same stack with a layer of HfO₂, less this stack's.", "check_against_measurements": "This method missed its check: for six elements, differences between mean shifts were 0.32 V off, where 0.25 was allowed and predicting no change gives 0.44. That supports a large change's direction, and not its size. The other quantities are unchecked. No measured shift was compared for Nb. No measured shift was compared for Th.", "limits": "There is no silicon channel, gate metal or fixed charge, and the layer was put at the interface by hand. The potentials have no explicit long-range electrostatics. PET-MAD's energies favour large dipoles more than r²SCAN's do, so it probably exaggerates differences between layers. The slab's free faces can set its gap. The melt's height is fixed by an assumed volume for each oxide, which the added thickness mostly repeats.", "note": "This is one small glass. Its step scatters from glass to glass by 0.6 to 1.2 V, depending on the layer, so only the mean of many is a prediction. A state's shares are as the DFT code divides it among the atoms, and another division would give other shares.", "zero_of_the_shifts": "The blank only adds HfO₂ to HfO₂, which should shift nothing, yet its vacuum step lies 0.26 ± 0.05 V from that of the stack with no layer, for an unknown cause. So the zero of these shifts is unsure by about that much, and those from the blank were mostly more negative than the measured ones. This layer's mean shift is negative from the blank and positive from the stack with no layer, so the calculation doesn't show which way it moves a threshold.", "threshold_shift_of_all_cells_V": {"mean": -0.131, "standard_error": 0.058, "cells": 126, "mean_from_the_stack_with_no_layer": 0.15}, "r2SCAN": {"vacuum_step_hafnia_less_silica_eV": -1.917, "slab_gap_eV": 3.307, "highest_filled_state_shares": {"O": 0.93, "Si": 0.02, "Hf": 0.01, "Nb": 0.01, "Th": 0.03}, "lowest_empty_state_shares": {"O": 0.31, "Si": 0.0, "Hf": 0.03, "Nb": 0.64, "Th": 0.01}, "threshold_shift_V": 0.095, "largest_force_left_eV_per_angstrom": 1.133, "dopants": {"Nb": {"effective_coordination_number": 4.86, "oxygen_bond_angstrom": 1.933, "share_of_its_oxygens_on_Si": 0.16, "share_of_its_oxygens_on_Hf": 0.64}, "Th": {"effective_coordination_number": 4.65, "oxygen_bond_angstrom": 2.269, "share_of_its_oxygens_on_Si": 0.55, "share_of_its_oxygens_on_Hf": 0.27}}, "Si_O_Si_bridges": 42, "oxygens_on_one_Si": 12, "O_O_bonds": 0}, "structure_from_the_learned_potentials": {"cell_angstrom": [10.5, 10.5, 30.0], "elements": "O O Si O O O O O O Si Si Si Si O O Si O Si O O O Si Si O O Si O O Si O O O O Si O Si Si O O Si O O O O O O O O Si O O O Si O O O O Si Si Si Si O Si Si O O O O O Si O O Hf O O Hf O Hf Hf O O O Hf Hf O O Hf O Hf O Hf O O O Hf O Hf O O O O O Hf O O O O O O O O O O O O O O O O Hf O O Hf Hf O O O Hf O O Hf Hf O O O Hf O O Hf Hf O Hf Hf Hf Nb O O O O O O O O O Nb Th O O Nb Nb Nb O O Th O O O Nb O O O", "tags": "110010010100100011101110111010101001111001101001011001010110000100111010212121212121211122222212111112212222111211112111111211222211222212212122111111111111111111111111111", "positions_angstrom": [[9.002, 8.96, 15.876], [4.363, 8.548, 9.986], [0.344, 5.976, 6.305], [9.718, 9.804, 5.494], [3.985, 2.345, 10.256], [4.152, 6.838, 7.992], [7.251, 0.693, 5.378], [7.589, 4.993, 11.966], [0.529, 8.757, 7.612], [6.861, 8.655, 13.126], [0.458, 9.596, 8.984], [3.5, 6.407, 6.565], [4.27, 5.049, 11.939], [6.832, 5.11, 6.855], [0.654, 3.058, 8.036], [5.507, 4.121, 6.723], [7.15, 0.075, 9.798], [9.391, 8.185, 11.101], [7.641, 5.281, 9.209], [6.113, 8.684, 7.997], [1.327, 2.477, 10.494], [5.282, 3.227, 9.791], [7.566, 5.964, 10.64], [4.323, 5.068, 6.108], [0.276, 8.037, 11.898], [1.353, 9.277, 11.718], [2.914, 4.168, 11.844], [5.189, 3.599, 8.231], [0.299, 2.075, 9.311], [5.562, 2.706, 5.851], [6.366, 7.032, 10.717], [8.28, 10.356, 7.581], [7.156, 9.851, 14.116], [6.818, 10.139, 8.264], [4.544, 0.043, 5.461], [1.433, 0.526, 16.323], [2.738, 2.639, 11.267], [5.478, 8.856, 12.309], [9.599, 9.14, 9.801], [5.759, 1.071, 6.015], [3.595, 9.379, 7.612], [3.975, 6.648, 11.809], [6.687, 2.555, 10.181], [9.48, 6.137, 7.234], [0.485, 0.053, 12.212], [8.721, 3.647, 7.585], [3.735, 7.748, 5.603], [1.641, 9.328, 10.096], [0.486, 8.895, 5.978], [9.248, 2.003, 9.793], [8.98, 6.717, 10.671], [1.92, 6.02, 6.782], [4.563, 8.34, 8.416], [8.164, 1.21, 12.008], [1.916, 9.595, 5.533], [5.176, 4.604, 10.662], [0.292, 7.362, 5.408], [5.004, 7.767, 11.224], [2.882, 1.577, 14.15], [8.717, 0.44, 6.11], [3.476, 9.358, 5.984], [0.119, 4.393, 5.826], [10.071, 3.192, 6.82], [7.84, 1.442, 10.456], [9.642, 1.796, 6.108], [0.574, 0.648, 8.608], [2.566, 8.934, 12.704], [1.462, 9.466, 15.911], [2.804, 1.644, 12.537], [8.234, 5.179, 7.722], [8.263, 8.767, 12.157], [5.866, 0.78, 7.611], [6.628, 5.956, 23.096], [8.582, 8.238, 18.728], [4.88, 7.07, 22.805], [5.168, 6.932, 16.866], [6.627, 4.583, 24.568], [4.895, 4.785, 20.417], [1.381, 3.293, 24.196], [6.602, 5.668, 21.041], [3.13, 4.584, 24.566], [6.542, 8.557, 20.652], [8.38, 8.543, 24.192], [2.986, 1.708, 19.144], [1.382, 9.798, 22.609], [3.239, 0.531, 20.931], [8.156, 4.417, 20.461], [10.163, 5.348, 20.9], [3.128, 5.956, 23.093], [3.129, 9.833, 24.568], [10.129, 0.71, 23.092], [10.129, 4.586, 24.568], [3.13, 2.143, 24.622], [6.63, 7.393, 24.62], [1.295, 9.427, 20.562], [1.381, 4.547, 22.612], [10.021, 6.733, 19.213], [7.682, 2.787, 17.546], [1.459, 5.629, 18.973], [5.799, 4.957, 16.249], [5.113, 4.91, 13.317], [8.378, 4.548, 22.613], [8.38, 3.292, 24.195], [8.49, 5.499, 18.948], [10.13, 2.145, 24.62], [3.128, 7.392, 24.618], [4.88, 1.821, 22.805], [10.13, 7.396, 24.62], [8.726, 2.554, 19.918], [7.092, 3.4, 14.377], [10.193, 6.563, 17.162], [8.378, 9.797, 22.608], [6.648, 0.606, 20.91], [10.113, 0.298, 20.901], [0.158, 1.075, 17.139], [3.499, 3.414, 17.707], [8.379, 7.072, 22.804], [3.528, 5.862, 15.811], [4.633, 6.065, 18.794], [6.886, 1.678, 19.114], [3.322, 8.493, 20.316], [6.27, 3.404, 19.914], [10.157, 1.336, 19.051], [6.629, 0.707, 23.095], [10.006, 8.199, 20.818], [3.093, 5.821, 20.948], [10.129, 9.836, 24.561], [1.38, 8.543, 24.192], [4.879, 9.794, 22.611], [1.381, 1.824, 22.805], [8.342, 9.371, 20.544], [1.569, 4.368, 20.525], [4.88, 4.545, 22.61], [6.63, 2.143, 24.621], [6.63, 9.834, 24.567], [4.88, 8.54, 24.194], [1.179, 8.083, 19.044], [8.379, 1.824, 22.804], [3.129, 0.707, 23.096], [4.752, 0.033, 16.459], [1.379, 7.073, 22.803], [5.006, 9.756, 20.45], [10.128, 5.958, 23.096], [4.88, 3.292, 24.194], [7.219, 2.224, 15.883], [1.064, 2.764, 19.455], [8.615, 5.579, 14.766], [3.251, 7.743, 17.462], [0.48, 7.212, 14.577], [5.717, 8.878, 17.925], [8.78, 1.538, 15.194], [6.833, 0.292, 16.698], [7.198, 7.311, 16.553], [2.885, 0.8, 17.145], [7.026, 5.166, 13.745], [9.265, 0.157, 13.594], [4.709, 8.557, 15.586], [3.322, 3.065, 14.674], [9.488, 7.057, 15.596], [4.127, 4.028, 16.101], [2.836, 7.057, 19.077], [1.454, 0.286, 19.172], [3.824, 0.355, 14.672], [2.646, 8.058, 14.724], [8.327, 0.168, 18.855], [4.938, 0.8, 18.853], [3.393, 3.318, 20.397], [7.605, 8.996, 17.285], [6.812, 7.135, 13.695], [1.415, 1.313, 14.862], [5.277, 2.087, 16.12]]}, "structure_after_r2SCAN": {"cell_angstrom": [10.5, 10.5, 30.0], "elements": "O O Si O O O O O O Si Si Si Si O O Si O Si O O O Si Si O O Si O O Si O O O O Si O Si Si O O Si O O O O O O O O Si O O O Si O O O O Si Si Si Si O Si Si O O O O O Si O O Hf O O Hf O Hf Hf O O O Hf Hf O O Hf O Hf O Hf O O O Hf O Hf O O O O O Hf O O O O O O O O O O O O O O O O Hf O O Hf Hf O O O Hf O O Hf Hf O O O Hf O O Hf Hf O Hf Hf Hf Nb O O O O O O O O O Nb Th O O Nb Nb Nb O O Th O O O Nb O O O", "tags": "110010010100100011101110111010101001111001101001011001010110000100111010212121212121211122222212111112212222111211112111111211222211222212212122111111111111111111111111111", "positions_angstrom": [[9.431, 9.2, 15.675], [4.336, 8.493, 10.006], [0.344, 5.976, 6.305], [9.718, 9.804, 5.494], [3.981, 2.422, 10.144], [4.152, 6.838, 7.992], [7.251, 0.693, 5.378], [7.611, 5.203, 11.998], [0.529, 8.757, 7.612], [6.899, 8.714, 13.233], [0.458, 9.596, 8.984], [3.5, 6.407, 6.565], [4.46, 4.981, 12.03], [6.832, 5.11, 6.855], [0.654, 3.058, 8.036], [5.507, 4.121, 6.723], [7.152, 0.049, 9.802], [9.403, 8.244, 11.12], [7.675, 5.266, 9.221], [6.113, 8.684, 7.997], [1.312, 2.572, 10.477], [5.337, 3.25, 9.78], [7.594, 6.034, 10.61], [4.323, 5.068, 6.108], [0.307, 8.072, 11.86], [1.457, 9.236, 11.644], [3.025, 4.215, 11.842], [5.189, 3.599, 8.231], [0.302, 2.08, 9.303], [5.562, 2.706, 5.851], [6.407, 7.115, 10.61], [8.28, 10.356, 7.581], [7.133, 9.934, 14.27], [6.818, 10.139, 8.264], [4.544, 0.043, 5.461], [2.065, 0.441, 16.234], [2.766, 2.735, 11.164], [5.598, 8.903, 12.296], [9.604, 9.242, 9.854], [5.759, 1.071, 6.015], [3.595, 9.379, 7.612], [4.229, 6.614, 12.029], [6.706, 2.522, 10.186], [9.48, 6.137, 7.234], [0.651, 0.065, 12.136], [8.721, 3.647, 7.585], [3.735, 7.748, 5.603], [1.682, 9.268, 10.023], [0.486, 8.895, 5.978], [9.252, 1.992, 9.787], [8.995, 6.816, 10.594], [1.92, 6.02, 6.782], [4.563, 8.34, 8.416], [8.212, 1.142, 11.996], [1.916, 9.595, 5.533], [5.298, 4.607, 10.694], [0.292, 7.362, 5.408], [5.082, 7.792, 11.243], [3.16, 1.534, 13.908], [8.717, 0.44, 6.11], [3.476, 9.358, 5.984], [0.119, 4.393, 5.826], [10.071, 3.192, 6.82], [7.857, 1.41, 10.45], [9.642, 1.796, 6.108], [0.574, 0.648, 8.608], [2.691, 8.87, 12.59], [2.01, 9.353, 15.994], [2.884, 1.661, 12.35], [8.234, 5.179, 7.722], [8.327, 8.788, 12.284], [5.866, 0.78, 7.611], [7.365, 6.23, 22.929], [9.253, 8.506, 18.531], [5.616, 7.343, 22.638], [5.773, 7.094, 16.489], [7.363, 4.857, 24.401], [5.658, 5.081, 20.218], [2.117, 3.566, 24.029], [7.343, 5.973, 20.875], [3.867, 4.857, 24.4], [7.206, 8.887, 20.302], [9.116, 8.816, 24.025], [3.732, 1.984, 18.83], [2.118, 10.071, 22.442], [3.894, 0.793, 20.811], [8.888, 4.69, 20.294], [10.905, 5.64, 20.733], [3.864, 6.23, 22.927], [3.865, 10.107, 24.401], [10.866, 0.983, 22.925], [10.866, 4.859, 24.402], [3.866, 2.416, 24.456], [7.366, 7.666, 24.454], [2.07, 9.716, 20.381], [2.117, 4.821, 22.445], [10.736, 7.025, 19.031], [8.068, 3.185, 17.366], [2.186, 5.882, 18.799], [6.394, 5.117, 15.706], [5.276, 4.643, 13.406], [9.114, 4.821, 22.446], [9.116, 3.566, 24.029], [9.211, 5.78, 18.795], [10.866, 2.418, 24.453], [3.865, 7.666, 24.452], [5.616, 2.094, 22.639], [10.866, 7.669, 24.453], [9.452, 2.853, 19.648], [7.808, 3.421, 14.062], [10.837, 6.763, 16.973], [9.114, 10.071, 22.441], [7.424, 0.884, 20.785], [10.858, 0.588, 20.726], [0.866, 1.178, 17.036], [4.165, 3.47, 17.279], [9.115, 7.345, 22.638], [4.019, 5.879, 15.54], [5.375, 6.252, 18.534], [7.592, 1.957, 18.935], [4.093, 8.775, 20.091], [7.019, 3.667, 19.836], [10.898, 1.603, 18.909], [7.365, 0.98, 22.929], [10.712, 8.499, 20.612], [3.842, 6.088, 20.771], [10.865, 10.109, 24.395], [2.117, 8.816, 24.025], [5.615, 10.068, 22.444], [2.117, 2.098, 22.638], [9.028, 9.657, 20.353], [2.309, 4.627, 20.333], [5.617, 4.819, 22.443], [7.366, 2.416, 24.455], [7.366, 10.107, 24.4], [5.616, 8.814, 24.028], [1.938, 8.336, 18.894], [9.115, 2.097, 22.638], [3.865, 0.98, 22.929], [5.435, 0.09, 15.8], [2.115, 7.346, 22.637], [5.669, 10.128, 20.34], [10.865, 6.231, 22.929], [5.617, 3.565, 24.027], [7.785, 2.455, 15.719], [1.785, 3.041, 19.259], [8.986, 5.741, 14.657], [3.88, 7.769, 17.204], [0.7, 7.428, 14.354], [6.257, 9.079, 17.404], [9.329, 1.628, 15.155], [7.387, 0.637, 16.688], [7.856, 7.468, 16.464], [3.631, 0.777, 16.817], [7.281, 5.239, 13.87], [9.482, 0.209, 13.506], [5.057, 8.569, 15.212], [3.422, 3.032, 14.549], [9.834, 7.187, 15.535], [4.617, 4.061, 15.599], [3.578, 7.283, 18.902], [2.236, 0.555, 18.984], [4.321, 0.458, 14.213], [2.925, 7.932, 14.6], [9.021, 0.437, 18.669], [5.642, 1.148, 18.852], [4.146, 3.617, 20.058], [8.181, 9.289, 17.155], [6.864, 7.21, 13.839], [1.823, 1.046, 14.703], [5.859, 2.249, 15.507]]}, "run_times": ["melt and quench of 2 cells with the learned potential PET-MAD, 64 runs (171 atoms): 2,318 to 5,538 s each on 4 vCPUs (AMD EPYC, Intel Xeon).", "r²SCAN relaxation, 128 runs (171 atoms): 137 to 704 s each on 16 vCPUs (AMD EPYC, Intel Xeon).", "HSE06 single point, 4 runs (171 atoms): 494 to 1,164 s each on 16 vCPUs (AMD EPYC, Intel Xeon)."]}